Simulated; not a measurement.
{"property": "binding energies and charge levels of a defect pair", "host": "litharge-type SnO", "formula": "SnO", "space_group": "P4/nmm", "defect": "a vacancy of Sn next to a vacancy of Sn", "symbol": "v_Sn–v_Sn", "method": "The defects' values and the gaps are calculated by DFT, and not measured. The main ones are the hybrid HSE06's, with r²SCAN's beside them where those were obtained. The program is the DFT code, a plane-wave PAW code, at 420 eV, with one mean-value k-point in each supercell. In every functional the cell is held at r²SCAN's lattice, and the host's sites and the distances between them are r²SCAN's. At each charge r²SCAN relaxed many starts in the small cell (sites, bonds made or broken, spins and random moves), and the best of those in the main cell. HSE06 then relaxed the best few at the charges that might be stable, with further starts where a carrier might settle on one atom. Charged cells have Kumagai and Oba's correction (Phys. Rev. B 89, 195205), by our own code, with the static permittivity. Band edges are the perfect crystal's in the same functional, a hybrid's from a coarse mesh plus r²SCAN's change to a fine one, and they aren't shifted to the measured gap. As a check of the size, r²SCAN's lowest structures were relaxed again in the large cell. There is no spin–orbit coupling, dispersion term or vibrational energy. Each run's spin is collinear and fixed. Open shells with no net spin were tried only on dangling bonds in a covalent crystal, or where some moments had turned over by themselves. Holes on separate anions were mostly tried only with parallel spins, so their net spin is undecided.", "known_error": "Against 60 measured levels of pairs, most of them in Si and none a deep one in an oxide, this method's HSE06 missed by 0.09 eV on average and by at most 0.42, so close levels or spins may be in the wrong order, and 14 of the 60 came out metastable or at or beyond a band's edge. Against 18 measured binding energies HSE06 missed by 0.21 eV on average and by at most 0.74, nearly always binding too strongly. Other functionals' values weren't checked against measurements. Levels in wide-gap oxides and nitrides are probably less sure, since they move with the share of exact exchange. The large cell moved about 95% of r²SCAN's levels and bindings by 0.09 eV or less, though it tends to move a layered host's further. Searching 61 defects again, with three times the random moves, found a lower state in HSE06 for 5 of them, by 0.2 to 0.5 eV, and at 7 of 183 stable charges.", "definitions": "The two parts are nearest neighbours of their kinds of site, and an interstitial lies beside its partner or on an atom beside it. A binding energy is the separate parts' energy less the pair's, so it's positive where they attract. At a fixed charge the parts share it in the cheapest way that their counted states allow, which may leave a hole (h⁺) or an electron (e⁻) to the crystal. At a given Fermi level each has its own stable charge, and electrons come and go at that level. A neutral defect is the lowest of its neutral state and its charged ones with their carriers given to the crystal, at the band's edge or self-trapped. Each charge has the lowest sites, shape and spin that were found for it, so a level may join states on unlike sites. Levels are thermodynamic. Stable charges, structures and unlabelled values are HSE06's. A level at or just beyond an edge is of a localised state, and may lie inside the real gap, above all where HSE06's is too narrow. Another functional's values are for the same charges, from its own valence band, and may lie outside its own gap. They're left out where no such state was obtained in it, or its lowest isn't counted. A state isn't counted if a carrier has over 30% of its weight spread on the far half of the atoms, so shallow, hydrogen-like levels are missing, and such a donor or acceptor shows as charged across the gap. Nor is one in which the host breaks down at an extreme charge, by joining its anions with more holes than the parts bring or by further atoms leaving their sites, though most that have a milder charge's shape do count, as do most pairs with v_O at +2. Such states weren't searched in full. A state's energy is its cell's less the perfect cell's, with its electrons exchanged at the valence band's top and no reservoir for its atoms. Its nearest atoms are in Å from its middle. An atom's moment is the spin in its share of the cell, which can be a neighbour's dangling bond's. A small v is a vacancy.", "notes_with_values_in_HSE06_unless_they_name_another_method": ["Some of these results are doubtful; see the notes after them."], "band_gap_eV": {"HSE06": 0.61, "r2SCAN": 0.37}, "binding_energies": {"at_fixed_charge": [{"reaction": "v_Sn(-2) + v_Sn(-2) + 2 h⁺ → v_Sn–v_Sn(-2)", "binding_eV": {"HSE06": 0.18}}, {"reaction": "v_Sn(-2) + v_Sn(-2) → v_Sn–v_Sn(-4)", "binding_eV": {"HSE06": -0.45, "r2SCAN": -0.47, "r2SCAN_in_the_large_cell": -0.37}}], "by_fermi_level_in_HSE06": [{"fermi_level": "the valence band's top", "reaction": "v_Sn(-2) + v_Sn(-2) → v_Sn–v_Sn(-2) + 2 e⁻", "binding_eV": {"HSE06": 0.18}}, {"fermi_level": "mid-gap", "reaction": "v_Sn(-2) + v_Sn(-2) → v_Sn–v_Sn(-2) + 2 e⁻", "binding_eV": {"HSE06": -0.43}}, {"fermi_level": "the conduction band's bottom", "reaction": "v_Sn(-2) + v_Sn(-2) → v_Sn–v_Sn(-4)", "binding_eV": {"HSE06": -0.45}}], "between_neutral_defects_in_HSE06": {"binding_eV": {"HSE06": 0.18}, "with_their_carriers_in_the_crystal": ["v_Sn–v_Sn(-2)", "v_Sn(-2)"]}, "further_apart_in_r2SCAN": {"charge": -4, "about": "Some pairings beyond nearest neighbours, on the nearest pair's kinds of site, each relaxed once at its spin, with no search. A negative energy means that it's bound more strongly.", "pairings": [{"sites_apart_Å": 4.94, "energy_above_the_nearest_pair_eV": {"r2SCAN": 0.05}}]}}, "stable_charges_in_HSE06": [-2, -4], "charge_transition_levels": [{"transition": "(-2/-4)", "above_valence_band_eV": {"HSE06": 0.31, "r2SCAN": 0.11, "r2SCAN_in_the_large_cell": 0.03}, "below_conduction_band_in_HSE06_eV": 0.3}], "parts_alone": {"v_Sn": {"stable_charges_in_HSE06": [-2], "charge_transition_levels": []}}, "states": [{"method": "HSE06", "charge": -2, "stable_for_fermi_levels_eV": [0.0, 0.31], "net_spin_μB": 0, "structure": "One O lies between the sites, with 2 Sn at 1.94 to 2.16 Å. A 4-fold site of Sn is empty, 6.79 Å from the O. A 4-fold site of O is empty, 4.67 Å from the O. A 4-fold site of Sn is empty, 4.40 Å from the O.", "energy_eV": {"HSE06": 12059.902}, "of_which_Kumagai_Oba_correction_eV": 1.098, "nearest_atoms": ["O -2.63 1.28 2.51", "Sn -2.76 1.38 0.58", "Sn -1.28 -0.15 3.41", "O -0.87 1.57 -0.13", "O -3.06 -0.48 -0.09", "O 4.80 -0.43 -0.01", "O 2.63 -2.45 0.01", "O 2.65 1.64 0.05", "Sn 0.87 1.72 1.12", "O -0.93 -2.53 0.06", "Sn 0.88 -2.60 1.16", "O -0.96 1.49 4.78", "O -2.92 -0.42 4.78", "Sn -1.00 3.42 3.70", "Sn -4.86 -0.38 3.70"]}, {"method": "HSE06", "charge": -4, "stable_for_fermi_levels_eV": [0.31, 0.61], "net_spin_μB": 0, "structure": "A 4-fold site of Sn is empty. A 4-fold site of Sn is empty. The two empty sites are 3.77 Å apart.", "energy_eV": {"HSE06": 12060.531}, "of_which_Kumagai_Oba_correction_eV": 2.919, "nearest_atoms": ["O 0.95 -3.02 2.62", "O -0.95 3.02 -2.62", "O -0.96 -1.12 -2.63", "O 0.96 1.12 2.63", "O -1.17 -0.92 2.58", "O 1.17 0.92 -2.58", "O -3.09 0.98 -2.57", "O 3.09 -0.98 2.57"]}], "search": {"charges_tried": [-6, -5, -4, -3, -2, -1, 0], "r2SCAN_relaxations_in_the_small_cell": 363, "r2SCAN_relaxations_in_the_main_cell": 25, "HSE06_relaxations": 2}, "host_crystal": {"lattice": "relaxed in r²SCAN", "primitive_cell_Å": ["3.8076 0.0000 0.0000", "0.0000 3.8076 0.0000", "0.0000 0.0000 4.9395"], "atoms_Å": ["Sn 0.9519 0.9519 1.1471", "Sn 2.8557 2.8557 3.7924", "O 2.8557 0.9519 0.0000", "O 0.9519 2.8557 0.0000"], "static_permittivity_in_r2SCAN_xx_yy_zz": [20.8, 20.8, 11.6], "supercells": {"small": {"atoms": 72, "nearest_image_Å": 11.3}, "main": {"atoms": 120, "nearest_image_Å": 13, "matrix": [[-1, -2, 2], [2, 1, 2], [-2, 3, 0]], "k_point": [0.23, -0.23, -0.25]}, "large": {"atoms": 240, "nearest_image_Å": 17}}}, "notes_on_the_results": {"notes_with_values_in_HSE06_unless_they_name_another_method": ["v_Sn–v_Sn(-2) has more of the host's atoms off their sites than at -4, so its further carriers may be held by the rearranged host as much as by the defect.", "v_Sn–v_Sn(-4) moves, in r²SCAN, by -0.22 eV in the large cell, so its energy isn't converged with the size.", "v_Sn–v_Sn(-4) has a charge correction of 2.9 eV, so its energy is less sure."]}, "run_times": ["search of many r²SCAN relaxations, four at a time, in the small cell, 10 runs (70 to 71 atoms): 595 to 1,853 s each on 16 vCPUs (AMD EPYC).", "r²SCAN relaxation, in the main cell, 28 runs: 53 to 232 s each on 8 vCPUs (AMD EPYC, Intel Xeon).", "HSE06 band edges, in the primitive cell (4 atoms): 7 s on 32 vCPUs (AMD EPYC).", "r²SCAN band edges, in the primitive cell, 2 runs (4 atoms): 6 to 8 s each on 32 vCPUs (AMD EPYC).", "HSE06 relaxation, in the main cell, 3 runs: 6 to 7 s each on one H100.", "r²SCAN relaxation, in the large cell, 3 runs: 5 to 7 s each on one H100."]}